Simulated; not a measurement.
{"formula": "Zr2Cu2GeSiP2", "space_group": "P-4m2", "property": "optical response and colour of a metal", "method": {"name": "r²SCAN", "program": "dft", "known_error": "In our tests on 21 metals, its reflectance near 633 nm missed the measured one by 4 percentage points in the median, but by 19 to 28 in copper, TiN and AuAl₂, and in an earlier test by 38 in VN."}, "notes": ["The spectrum is that of independent particles, without local fields or spin–orbit coupling. The free electrons' damping isn't calculated, but taken as 0.1 eV. The transitions between bands are smeared by 0.1 eV, and their lifetimes, which would smooth peaks and dips, are left out.", "A reflectance is a flat surface's at normal incidence, and the colour is that of its mirror reflection in daylight. They and ε are means over polarisations. The film is free-standing and has that mean ε, and the sunlight is AM1.5G. The sphere is far smaller than the wavelength, and a value for a range is a mean over photon energy.", "r²SCAN puts the filled d bands of Cu too high, so any transitions from them begin too low, in a true metal by some tenths of an eV.", "The lowest plasmon is taken as the first energy at which ε₁ rises through zero with an ε₂ under 2, or under 5 if that zero is sharp. The strongest peak of energy loss can lie far higher. Over 8 eV ε₁ often grazes zero, so the plasmon can be many eV wide, and another zero could have counted. Its energy hasn't been tested against measurement."], "structure": {"cell": {"a": 3.605, "c": 9.507}, "sites": [["Zr", "2g", 0, 0.5, 0.2692], ["Cu", "1a", 0, 0, 0], ["Cu", "1b", 0.5, 0.5, 0], ["Ge", "1c", 0.5, 0.5, 0.5], ["Si", "1d", 0, 0, 0.5], ["P", "2g", 0, 0.5, 0.832]], "relaxed_in": "r²SCAN", "starting_structure": "a calculated one from the Open Quantum Materials Database"}, "values": {"unscreened_plasma_energy_of_free_electrons_eV": 3.09, "least_unscreened_plasma_energy_over_polarisations_eV": 2.03, "polarisation_of_plasmon_and_onset": "across c", "lowest_plasmon_eV": 18.52, "interband_onset_eV": null, "reflectance_percent": {"450 nm": 46, "550 nm": 48, "633 nm": 49, "650 nm": 49}, "permittivity_at_633_nm": {"ε1": 8.0, "ε2": 20}, "interband_ε2": {"0.5 eV": 41, "0.75 eV": 35, "1 eV": 28, "1.25 eV": 21, "1.5 eV": 20, "2 eV": 20, "3 eV": 16, "5 eV": 13}, "colour_CIELAB": {"L*": 75, "a*": -1, "b*": 2, "C*": 2}, "sunlight_absorbed_by_an_opaque_piece_percent": 49, "daylight_through_a_10_nm_film_percent": 23, "width_of_hyperbolic_range_eV": 0.0, "absorption_of_a_small_sphere_in_water_um2_per_um3": {"400 to 700 nm": 12, "700 to 1350 nm": 4.8}, "mean_interband_ε2_from_800_to_2500_nm": 28}, "ground_state": {"method": "r²SCAN", "program": "dft", "energy_above_hull_meV_per_atom": 35, "magnetic_order": "none"}, "notes_on_the_results": {"notes": ["The free electrons' plasma energy is 3.09 eV (3.5 across c and 2.0 along c). The plasmon is given for light polarised across c, where the crystal conducts best. That polarisation's ε₁ first rises through zero at 1.24 eV, but with an ε₂ of 24 that is too damped to count as a plasmon. The lowest zero that is sharp, or has little loss, is the plasmon at 18.52 eV.", "Up to 8 eV, the mean ε₂ of the transitions between bands has a local peak of 41 at 0.5 eV. For light polarised across c, the ε₂ of the transitions between bands is already over 1 at 0.3 eV, the lowest energy that is looked at, so no onset is given. A clear window, in which it stays under 1 just above the plasmon, is looked for only where the plasmon lies under 5 eV.", "At 633 nm, depending on the polarisation, it reflects 48% across c and 52% along c, a contrast of 4 points.", "The absorption of a small sphere of it in water has no strong, clear peak between 0.5 and 5 eV, but rises to 41 μm² per μm³ by 5 eV. The sphere's plasmon needs ε₁ near −3.5 and a small ε₂.", "From 0.32 eV to 1.23 eV, ε₁ is negative for one polarisation and positive for another, and that is the widest of several such stretches. But to count as hyperbolic it has to be larger in size than ε₂ in both, and no such range is 0.05 eV wide. Within that stretch it comes nearest at 0.36 eV, where ε is −24 + 72i across c and 7.0 + 20i along c."]}, "run_times": {"this_property": ["r²SCAN single point with independent-particle optics (8 atoms, 486 k-points, 94 bands, k·p interpolation between the k-points): 67 s on 4 vCPUs (AMD EPYC)."]}}